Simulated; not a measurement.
{"formula": "YAg3In2", "space_group": "C2/m", "property": "plasma frequency and Fermi velocity", "method": {"name": "r²SCAN", "program": "The DFT code and BoltzTraP2 26.3.1", "known_error": "In our tests on 28 metals, its plasma frequencies missed the measured ones by 13% in the median and were mostly too high, most of all in the magnets Fe and FeSn, at 1.7 and 2.6 times the measured."}, "notes": ["BoltzTraP2 interpolated the bands from 1675 irreducible k-points. The sums over the Fermi surface are at 300 K, without spin–orbit coupling. The plasma frequency is Drude's, unscreened. All electrons are taken to have one mean free path λ, which isn't calculated. Correlations that make electrons heavier are left out."], "values": {"plasma_frequency_eV": 3.87, "rms_fermi_velocity_1e5_m_per_s": 5.48, "resistivity_times_mean_free_path_1e-16_ohm_m2": 19.9, "lowest_plasma_frequency_eV": 2.98, "highest_plasma_frequency_eV": 4.45, "resistivity_times_mean_free_path_along_best_axis_1e-16_ohm_m2": 16.0, "resistivity_times_mean_free_path_along_worst_axis_1e-16_ohm_m2": 31.0}, "structure": {"cell": {"a": 17.125, "b": 4.598, "c": 6.727, "beta": 104.5}, "sites": [["Y", "4i", 0.1163, 0, 0.156], ["Ag", "4i", 0.0712, 0, 0.6628], ["Ag", "4i", 0.3045, 0, 0.0801], ["Ag", "4i", 0.371, 0, 0.5049], ["In", "4i", 0.2339, 0, 0.6595], ["In", "4i", 0.4829, 0, 0.2]], "relaxed_in": "r²SCAN", "starting_structure": "a calculated one from the Alexandria database"}, "ground_state": {"method": "r²SCAN", "program": "dft", "energy_above_hull_meV_per_atom": 32, "magnetic_order": "none"}, "notes_on_the_results": {"notes": ["The plasma frequency is 4.45 eV along b, 4.05 at 14° from [10−1] and 2.98 at 33° from the normal to the ab plane, with a root mean square of 3.87. On their own k-mesh, these sums have 0.41 states per eV and atom at the Fermi level.", "The resistivity times λ is 16.0 × 10⁻¹⁶ Ω m² along b, 17.8 at 19° from [10−1] and 31.0 at 29° from [101], with a harmonic mean of 19.9."]}, "run_times": {"this_property": ["r²SCAN single point with band energies, 8 runs (12 atoms, 200 k-points): from 9 s (bands at 95 k-points) to 63 s (bands at 838 k-points) on 16 vCPUs, summing to 4.2 min.", "BoltzTraP2, band interpolation and Boltzmann transport, 4 runs (12 atoms): from 4 s (7 bands, 95 irreducible k-points) to 17 s (8 bands, 1,675 irreducible k-points) on 4 vCPUs (AMD EPYC), summing to 33 s.", "Together these used 69 vCPU-minutes."]}}